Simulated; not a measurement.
{"series": "The residual resistivity of Ta2N (anti-CdI2 type) with Cl on sites of N", "what_changes": "their number", "about": "These values are gathered from the members' own records, and the series may have further members that aren't given here. A pair of members is compared in the methods that have both. The methods disagree on it if two put it in opposite orders, each by more than any stated margin, and it's otherwise too close to tell if one is within that margin. Signs are counted likewise. A percentage is null where the mean size is within the margin. Agreement between methods doesn't show that they're right.", "quantities": [{"quantity": "the residual resistivity, in µΩ·cm", "methods_and_checks": ["The Kubo–Greenwood formula on plane-wave DFT in VASP, with our own extrapolation from an added scattering rate η to none, in three random supercells of about 200 sites, with their atoms at rest after relaxations by a learned potential and then PBEsol. The cells' scatter leaves a value unsure by several per cent or more, in all the methods alike, so close members' order is unsure. We didn't calculate whether a crystal would hold so much disorder. We compared about 680 of our results with about 3 defects for each 100 sites, in PBEsol, with the dilute limit by another method and program, which they needn't match exactly. In hosts with ample carriers, about 530 defects with no spin gave a median of 0.99 times that limit, with four fifths between 0.78 and 1.22 times, and all between 0.3 and 2.5. Another 70 weak scatterers, whose limit is under 5 µΩ·cm, gave 0.8 to 2.3 times, and 34 that were run with spin 0.2 to 1.9. In semimetals and other hosts with few carriers, 46 gave 0.1 to 3.3 times. That leaves out the cases that we call unresolved and ten whose guests lay in another place, and no larger amount was compared. The functionals share these errors, so their spread is no bound on them. This method narrowly passed its lab check on crystals. r²SCAN (or PBEsol, for three with moments) was off by a factor of 1.32 on average, where our limit for passing is 1.35, against the measured residual resistivities of 21 crystals with 2 to 26% of vacancies or solutes. It gave 0.6 to 1.3 times the measured value, but 3.5 times for one nitride whose perfect crystal is unstable. It put in the right order all ten pairs that differ only in amount, and whose measured values differ by over 20%. None had interstitials or exchanged atoms, and none was of NiAl, TiN, Ru, Mo, Rh or Ir."], "members": [{"member": "3.0 for each 100 of all its sites, which is 9% of its N sites", "note": "In the relaxation up to 5 of a cell's atoms on sites moved by over 0.6 Å, so many of its defects may have changed their form, and the name says only how they began.", "r²SCAN": 58.3, "PBEsol": 57.1, "LDA": 57.0}, {"member": "6.1 for each 100 of all its sites, which is 18% of its N sites", "note": "In the relaxation up to 7 of a cell's atoms on sites moved by over 0.6 Å, so many of its defects may have changed their form, and the name says only how they began. A relaxation stopped early, with forces of up to 0.10 eV/Å and pressures of up to 0.2 GPa.", "r²SCAN": 106.0, "PBEsol": 104.0, "LDA": 103.0}, {"member": "12.1 for each 100 of all its sites, which is 36% of its N sites", "note": "In the relaxation up to 79% of a cell's atoms on sites moved by over 0.6 Å, so the lattice has partly rebuilt itself, and the name says only how it began. A cell changed its shape by 16%, which a film's surroundings might not allow. A relaxation stopped early, with forces of up to 0.33 eV/Å and pressures of up to 0.3 GPa.", "r²SCAN": 169.0, "PBEsol": 158.0, "LDA": 157.0}], "agreement": {"margin": 2.0, "all methods": {"on_each_member's_sign": {"agree": 3, "disagree": 0}, "on_each_pair's_order": {"agree": 3, "disagree": 0}}, "PBEsol against r²SCAN": {"on_each_member's_sign": {"agree": 3, "disagree": 0}, "on_each_pair's_order": {"agree": 3, "disagree": 0}, "mean_difference": -4.73, "mean_absolute_difference_as_percent_of_the_mean_size": 4.3, "mean_absolute_difference_in_changes_between_members_as_percent_of_their_mean_size": 8.9}, "LDA against r²SCAN": {"on_each_member's_sign": {"agree": 3, "disagree": 0}, "on_each_pair's_order": {"agree": 3, "disagree": 0}, "mean_difference": -5.43, "mean_absolute_difference_as_percent_of_the_mean_size": 4.9, "mean_absolute_difference_in_changes_between_members_as_percent_of_their_mean_size": 9.7}}}]}